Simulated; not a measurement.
{"formula": "BaMnO2", "space_group": "Pnma", "property": "refractive index and optical absorption", "method": {"name": "r²SCAN+U by independent particles, moved to HSE06's gap, without excitons, local fields, phonons or spin–orbit coupling", "program": "dft", "known_error": "We have no test on magnets, and in our tests on 54 other crystals with direct gaps over 1.2 eV, it missed the refractive index measured below the gap by 3% on average."}, "notes": ["In a magnet one shift for all transitions is crude, and those within an ion's own shell, which colour many such crystals, are missing.", "The onsets share the error of HSE06's gap. In our tests on 44 magnetic insulators of 3d metals, HSE06 missed the measured gap, mostly an edge of absorption, by 0.7 eV on average, and was usually too wide.", "The remaining notes are on the crystal's structure and ground state.", "A real form can lie above another if it is made at high pressure or temperature. DFT can also misrank two forms, as r²SCAN puts rutile above anatase, and hcp Co above bcc.", "In our tests on oxides of divalent Mn or Ni, the gap in r²SCAN with a U was mostly too narrow, by up to 1.8 eV.", "r²SCAN+U can choose the wrong magnetic order, or give one to a crystal that really has none."], "structure": {"cell": {"a": 10.316, "b": 9.456, "c": 11.258}, "sites": [["Ba", "4c", 0.0687, 0.25, 0.3776], ["Ba", "4c", 0.0823, 0.25, 0.866], ["Ba", "8d", 0.2304, 0.0185, 0.1221], ["Mn", "8d", 0.0819, 0.6066, 0.8664], ["Mn", "8d", 0.1061, 0.6114, 0.3645], ["O", "4a", 0, 0, 0], ["O", "4c", 0.0587, 0.25, 0.1451], ["O", "4c", 0.3219, 0.25, 0.7342], ["O", "4c", 0.3513, 0.25, 0.9968], ["O", "8d", 0.0341, 0.0129, 0.7189], ["O", "8d", 0.2387, 0.044, 0.3862]], "relaxed_in": "r²SCAN+U (U = 1.7 eV on Mn)", "starting_structure": "a calculated one from the Materials Project"}, "values": {"refractive_index_at_long_wavelengths": 2.04, "electronic_permittivity": 4.18, "refractive_index_at_589_nm": 2.14, "refractive_index_at_589_nm_by_polarisation": {"along a": 2.09, "along b": 2.17, "along c": 2.15}, "birefringence_at_long_wavelengths": 0.052, "birefringence_at_589_nm": 0.08, "abbe_number": null, "onset_of_direct_absorption_at_1_per_μm_eV": 2.87, "onset_above_band_gap_eV": 0.33, "onset_of_direct_absorption_at_10_per_μm_eV": 3.39, "direct_absorption_at_589_nm_per_μm": 0, "efficiency_of_an_ideal_solar_cell_0.5_μm_thick_by_direct_absorption_percent": 6.1}, "ground_state": {"method": "r²SCAN+U", "program": "dft", "energy_above_hull_meV_per_atom": 8, "magnetic_order": "antiferromagnetic"}, "notes_on_the_results": {"notes": ["Every transition is moved up by 0.71 eV, which makes the least direct gap 2.54 eV, as in HSE06. That is also its band gap.", "The transition across r²SCAN+U's least direct gap, at Γ, is forbidden or nearly so: its Kane energy 2|p|²/m is under 0.01 eV. The first transition at that point whose mean Kane energy is 1 eV or more lies 1.75 eV higher.", "Direct absorption that is under 1 per μm, but can still matter in a thick piece, begins at the least direct gap of 2.54 eV.", "Some polarisation reaches 1 per μm at 2.86 eV, and at 3.02 eV all of them do, a spread of 0.16 eV. By axis, it is first reached at 3.02 eV along a, 2.86 eV along b and 2.86 eV along c.", "Up to 10 eV, the mean ε₂, smoothed by 0.1 eV, has peaks of 2.2 at 4.4 eV, 3.8 at 6.7 eV and 3.9 at 8.6 eV.", "The mean index rises by 0.0920 from 656 to 486 nm, for an Abbe number of 12.4, which doesn't count, since the crystal absorbs at or near those wavelengths.", "Sunlight (AM1.5G) offers 5.7 mA/cm² above the band gap of 2.54 eV, of which a film 500 nm thick on a mirror, with no reflection at its front, absorbs 3.0. With only the radiative loss of a perfect absorber with that gap, a film's efficiency would be 6.1%.", "The remaining notes are on the crystal's structure and ground state.", "The crystal lies 8 meV per atom above another structure of this formula, one built by analogy with a form of BaCoO₂, in space group P3_121."]}, "run_times": {"this_property": ["HSE06 single point (64 atoms, 4 k-points, spin-polarised): 52 s on 32 vCPUs (AMD EPYC).", "r²SCAN+U single point with independent-particle optics (64 atoms, 36 k-points, 18-point k-mesh for the optics, 675 bands, k·p interpolation between the k-points, spin-polarised): 6.5 min on 16 vCPUs (AMD EPYC).", "r²SCAN+U single point with independent-particle optics (64 atoms, 36 k-points, 1 k-point for the optics, 256 empty bands, spin-polarised): 8.5 min on 16 vCPUs (AMD EPYC).", "Together these used 4.5 vCPU-hours."]}}